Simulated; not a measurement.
{"formula": "Rb2TiAt6", "space_group": "Fm-3m", "property": "spin–orbit splittings at the band edges", "method": {"name": "r²SCAN with spin–orbit coupling", "program": "dft", "known_error": "In our tests on 11 semiconductors with no atom heavier than tellurium, r²SCAN's split-off energies were typically 5% under the measured ones (in Carrier and Wei, arXiv:cond-mat/0403409), while its gaps are usually too narrow, and its spin splittings have had only one test against measurement (Sakano et al., arXiv:1205.3005)."}, "notes": ["The bands, and so the gap, were made self-consistent with spin–orbit coupling, with no atom moved.", "The crystal has an inversion, which with time reversal keeps every level twofold, so no band's spins are split.", "The remaining notes are on the crystal's structure and ground state.", "Nearly all the compounds of At from which the hull is built are copies of like elements' compounds, so a missing competing phase is likelier than usual.", "Spin–orbit coupling, left out unless a result names it, is strong in At. In our r²SCAN tests it raised four astatides' formation energies by 0.2 eV per At atom, lowered KAtF₄'s by as much, and narrowed the astatides' gaps by up to 0.9 eV.", "The ground state's two gaps alone don't show whether spin–orbit coupling has inverted the bands.", "With spin–orbit coupling a gap in r²SCAN+rVV10 is usually too narrow, unless the bands are inverted, so it needn't be nearer the real one than the gap without."], "caution": "Some of these results are doubtful; see the notes after them.", "structure": {"cell": {"a": 11.584}, "sites": [["Rb", "8c", 0.25, 0.25, 0.25], ["Ti", "4a", 0, 0, 0], ["At", "24e", 0.2464, 0, 0]], "relaxed_in": "r²SCAN+rVV10", "starting_structure": "a guess, made by putting other elements into another crystal's structure, with its cell estimated from like compounds, by learned potentials and a fit to DFT's volumes"}, "values": {"r²SCAN_gap_without_the_coupling_eV": 0.7, "r²SCAN_gap_with_the_coupling_eV": 0.41, "valence_top_at": "Γ", "conduction_bottom_at": "X", "valence_spin_splitting_meV": 0, "valence_spin_splitting_coefficient_α_eV_Å": 0, "conduction_spin_splitting_meV": 0, "conduction_spin_splitting_coefficient_α_eV_Å": 0}, "ground_state": {"method": "r²SCAN+rVV10", "program": "dft", "energy_above_hull_meV_per_atom": 0, "magnetic_order": "none"}, "notes_on_the_results": {"notes": ["In so narrow a gap the coupling may have inverted the bands, which this calculation doesn't check.", "Without the coupling, the valence edge at Γ is a threefold level. With it, the second pair of levels there lies under 1 meV lower than the first, and the third 150 meV lower. The closest fit to one threefold level has a split-off energy of 150 meV. That doesn't count as a value, since without the coupling another level lies 317 meV lower, and the coupling here may be strong enough to mingle the two.", "Without the coupling, the conduction edge isn't a threefold level that lies clear of the other bands, so it gets no split-off energy.", "The remaining notes are on the crystal's structure and ground state.", "At its size, the gap in r²SCAN+rVV10 is typically 20 to 40% too narrow, by our tests, and can be under half the real one."]}, "run_times": {"this_property": ["r²SCAN single point, 2 runs (9 atoms): 16 s (5×5×5 k-mesh) and 20 s (3×3×3 k-mesh) on 4 vCPUs (Intel Xeon).", "r²SCAN single point with band energies, 2 runs (9 atoms, 4×4×4 k-mesh): 34 s (bands at 11 k-points) and 37 s (bands at 33 k-points) on 4 vCPUs (Intel Xeon).", "r²SCAN+SOC single point with band energies (9 atoms, 4×4×4 k-mesh, with a search for the band edges over many further k-points): 3.8 min on 16 vCPUs (Intel Xeon).", "Together these used 68 vCPU-minutes."]}}